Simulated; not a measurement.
{"property": "XPS core-level shifts at a defect", "host": "zinc-blende GaP", "formula": "GaP", "space_group": "F-43m", "defect": "Cd on a site of Ga next to O on a site of P", "symbol": "Cd_Ga–O_P(0)", "charge": 0, "series": ["Core-level shifts of Cd in zinc-blende GaP", "Core-level shifts of O in zinc-blende GaP", "Core-level shifts of the host's atoms around a guest on a site of Ga next to O on a site of P in zinc-blende GaP"], "method": "Every value is calculated by DFT, and not measured, in the plane-wave PAW program VASP 6.6.1. The cell has 216 sites, on a lattice from r²SCAN in our DFT code, with one mean-value k-point, a cutoff of 410 eV, a finer grid for the density than usual and the PAW files Cd, Ga_GW, O and P_GW. The start is the lowest state of this charge in an earlier search of many sites, shapes and spins, in r²SCAN and HSE06. Its relaxation is in the meta-GGA r²SCAN, as a closed shell. That state's bonds, charges and core levels are used to choose at most three atoms, within 5.5 Å of the defect. On that structure, r²SCAN, the screened hybrid HSE06 and the GGA PBEsol give each one's binding energy as the difference of two total energies (ΔSCF), without and with a whole core hole. Its electron leaves the cell, the valence electrons relax, and the atoms and the other core electrons are held. The hole has no spin, and there is no spin–orbit coupling. Such an energy holds a constant of the PAW file, so only its shift is given, from a reference in the same supercell. Our own code aligns each cell with the perfect one by its far atoms' core levels, and takes out the potential of a charged defect's images, as Kumagai and Oba's point charges (Phys. Rev. B 89, 195205) in the crystal's calculated static permittivity. Bader charges are from critic2, with the smooth valence density summed in the whole density's basins, so they can differ from all-electron ones. The warm-ups start from neutral atoms' density, which in a charged cell draws a harmless warning from VASP's mixer (BRMIX).", "definitions": "A positive shift is to a higher binding energy. It's that between two peaks of one sample, with one Fermi level, in the limit of few defects. A defect that moves the Fermi level also moves all the peaks together, which isn't counted. A charged defect's own potential is counted, with no screening by free carriers or by a nearby defect of the other sign. The initial-state part is from the Kohn–Sham core level in the ground state, and the screening part is the rest, which is negative where the electrons screen the hole better than at the reference. The final state is the one that an SCF with a closed shell reached, and there are no satellites, widths or intensities. Few atoms lie beside a dilute defect, so a shift doesn't show that its peak could be seen. A small v is a vacancy.", "lab_check": "This method missed its lab check, whose mark was a mean miss of 25%. On 36 shifts of a host's atom with one or two known bonds changed, r²SCAN's mean miss was 0.63 eV, or 56% of the measured shifts' mean size (59% in HSE06 and 52% in PBEsol). Of the 34 that were measured at 0.3 eV or more, it gave 33 the right sign and 1 almost no shift, but it gave the smaller shift of Si–H in silicon the wrong sign. All are lines of O, C, Si, Ge or As, so no metal's line was checked, and none was measured at a lone defect in a bulk crystal. They are of the same bond at a surface, at an interface or in a film, where its strain, screening and charge differ. Our shift was too large in 13 of the 14 where our defect was charged (mostly O–H), and too small in 15 of the 22 where it was neutral. On 6 shifts between two forms of a guest, mostly in heavily doped or implanted samples, r²SCAN's mean miss was 2.55 eV (89%), with every sign right. Most of that miss is from two shifts in SiO₂ between forms of opposite charge, which it made about 2.5 times too large.", "known_error": "In our tests in r²SCAN, a cell about twice as large moved 35 shifts at 16 charged defects by a mean 0.02 eV (1.5% of their mean size) and at most 0.08, and 12 shifts at 6 neutral ones by a mean 0.04 eV (6%) and at most 0.15, at a deep defect in silicon. A cutoff of 600 eV with harder PAW files for the light elements moved 20 shifts by a mean 0.01 eV (0.7%). Like atoms' core levels in the perfect cells differ by up to 0.04 eV, and mostly by under 0.01, so a shift of under 0.1 eV means little. Searching 61 defects again, with three times the random moves, found a lower state at 7 of their 183 stable charges (4%).", "notes": ["With one k-point, atoms that should be alike beside a deep defect in silicon can differ in their places and shifts, and the most shifted of them is the one given. This host has shown the same error.", "In our tests on a few gas molecules, the frozen core of this PAW file for P made P 2p shifts about 8% larger than all-electron ΔSCF's in PySCF."], "lines": [{"line": "Cd 3d", "atom": "Cd1", "which": "the defect's own Cd", "neighbours_in_r²SCAN": "3 P at 2.50 Å and 1 O at 2.59 Å", "Bader_charge_in_r²SCAN_e": 0.66, "against": "the line of Cd_Ga(-1) in the same crystal", "shift_eV": {"r²SCAN": 0.82, "HSE06": 0.85, "PBEsol": 0.72}, "agreement_between_methods": "The three methods agree on the sign. They span 0.13 eV, or 16% of their mean size.", "parts_in_r²SCAN_eV": {"initial_state": 0.6, "screening": 0.22}, "alignment_and_images_included_in_r²SCAN_eV": 0.17, "reference_sites_in_r²SCAN": [{"neighbours": "4 P at 2.49 Å", "Bader_charge_e": 0.57}]}, {"line": "O 1s", "atom": "O2", "which": "the defect's own O", "neighbours_in_r²SCAN": "3 Ga at 2.06 Å and 1 Cd at 2.59 Å", "Bader_charge_in_r²SCAN_e": -1.18, "against": "the line of O_P(+1) in the same crystal", "shift_eV": {"r²SCAN": -0.12, "HSE06": -0.12, "PBEsol": -0.11}, "agreement_between_methods": "The three methods agree on the sign. They span 0.01 eV, or 9% of their mean size.", "parts_in_r²SCAN_eV": {"initial_state": -0.04, "screening": -0.08}, "alignment_and_images_included_in_r²SCAN_eV": -0.21, "reference_sites_in_r²SCAN": [{"neighbours": "3 Ga at 2.02 to 2.03 Å", "Bader_charge_e": -1.18}]}, {"line": "P 2p", "atom": "P8", "which": "the P whose bonds the defect changes most, or one of several such, which is on or near a site of its own, 2.5 Å from the nearest part of the defect", "neighbours_in_r²SCAN": "3 Ga at 2.32 to 2.35 Å and 1 Cd at 2.50 Å", "Bader_charge_in_r²SCAN_e": -0.8, "against": "the line of P in the perfect crystal", "shift_eV": {"r²SCAN": -0.39, "HSE06": -0.4, "PBEsol": -0.34}, "agreement_between_methods": "The three methods agree on the sign. They span 0.06 eV, or 16% of their mean size.", "parts_in_r²SCAN_eV": {"initial_state": -0.39, "screening": 0.0}, "alignment_and_images_included_in_r²SCAN_eV": -0.05, "reference_sites_in_r²SCAN": [{"neighbours": "4 Ga at 2.36 Å", "Bader_charge_e": -0.8}]}], "structure_in_r²SCAN": {"shape": "One Cd lies on a 4-fold site of Ga, with 3 P at 2.50 Å and 1 O at 2.59 Å. One O lies 0.33 Å from a 4-fold site of P, with 3 Ga at 2.06 Å and 1 Cd at 2.59 Å. Those two atoms are 2.59 Å apart.", "largest_force_eV_per_Å": 0.03, "triplet_above_the_closed_shell_at_this_structure_and_k_point_eV": 1.7, "nearest_and_most_shifted_atoms": {"columns": "atom, x, y and z (Å from the defect's middle), Bader charge (e), and initial-state shift (eV; Cd 3d, Ga 2p, O 1s and P 2p) from its own site in the perfect crystal, or for one of the defect's own atoms from its reference. The initial-state shifts of Ga are rough here, with the d shell frozen, which has moved them by up to 0.6 eV, or more than their size", "rows": ["Cd1 0.747 0.749 -0.749 +0.66 +0.60", "O2 -0.746 -0.749 0.749 -1.18 -0.04", "Ga3 0.632 -1.828 1.829 +0.98 +0.77", "Ga4 -1.827 -1.827 -0.630 +0.98 +0.78", "Ga5 -1.828 0.631 1.828 +0.98 +0.78", "P6 -0.642 2.217 -2.217 -0.80 -0.38", "P7 2.216 -0.641 -2.215 -0.80 -0.39", "P8 2.216 2.215 0.642 -0.80 -0.39", "P9 -0.583 -3.259 3.260 -0.80 +0.08", "P10 -3.258 -3.259 0.584 -0.80 +0.08", "P11 -3.258 -0.584 3.260 -0.80 +0.08", "P12 2.101 -0.542 3.210 -0.80 +0.10", "P13 2.101 -3.209 0.542 -0.80 +0.10", "P14 -0.541 2.100 3.209 -0.80 +0.10", "P15 -0.541 -3.209 -2.099 -0.80 +0.10", "P16 -3.209 -0.542 -2.100 -0.80 +0.10", "Ga17 -1.935 0.832 -3.553 +0.80 -0.17", "Ga18 -1.935 3.554 -0.831 +0.80 -0.17"]}, "references": {"Cd_Ga(-1)": "One Cd lies on a 4-fold site of Ga, with 4 P at 2.49 Å.", "O_P(+1)": "One O lies 0.39 Å from a 4-fold site of P, with 3 Ga at 2.02 to 2.03 Å."}, "primitive_cell_Å": ["2.7260 -2.7260 0.0000", "-2.7260 0.0000 -2.7260", "2.7260 2.7260 0.0000"], "supercell_matrix": [[-3, -6, -3], [-3, 0, 3], [-3, 0, -3]], "nearest_image_Å": 16.4}, "run_times": ["r²SCAN relaxation in VASP, with core levels and a triplet's single point, 3 runs (216 atoms): 1,177 to 2,536 s each on 16 vCPUs (AMD EPYC).", "r²SCAN relaxation of the perfect cell in VASP, with core levels (216 atoms): 505 s on 16 vCPUs (AMD EPYC).", "r²SCAN single point in VASP, and its Bader charges in critic2, 4 runs (216 atoms): 687 to 1,054 s each on 16 vCPUs (AMD EPYC, Intel Xeon).", "r²SCAN single points without a core hole and with each, in VASP, from a semilocal warm-up, 4 runs (216 atoms): 903 to 2,144 s each on 16 vCPUs (AMD EPYC, Intel Xeon).", "HSE06 single point without a core hole, in VASP, from a semilocal warm-up, 4 runs (216 atoms): 1,700 to 2,350 s each on 16 vCPUs (AMD EPYC, Intel Xeon).", "HSE06 single point with a core hole, in VASP, from a semilocal warm-up, 6 runs (216 atoms): 1,322 to 2,580 s each on 16 vCPUs (AMD EPYC, Intel Xeon).", "PBEsol single points without a core hole and with each, in VASP, from a semilocal warm-up, 4 runs (216 atoms): 443 to 1,402 s each on 16 vCPUs (AMD EPYC).", "PBEsol single point without a core hole, in VASP, from a semilocal warm-up (216 atoms): 176 s on 16 vCPUs (Intel Xeon)."]}